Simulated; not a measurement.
{"formula": "NaAs", "space_group": "P2_1/c", "property": "large polarons", "method": {"name": "r²SCAN, by Fröhlich's model and Feynman's solution of it, from the band masses, the Born charges and the vibrations at Γ", "program": "dft", "known_error": "In our tests on six simple semiconductors and halides, the electrons' coupling lay within 20% of the value that follows from measurements in five (listed by Devreese, arXiv:cond-mat/0004497) and was half of it in CuCl (whose measured phonon we took from memory), and holes, edges of d or f bands and compounds of Pb, Bi or Po weren't tested."}, "notes": ["Spin–orbit coupling is left out. Where an edge is made of the levels of As, other than s levels, it can change that carrier's mass severalfold, and the other values change with the mass.", "Masses are in electron masses, at the polar phonons' energy from each band edge, and α is the Fröhlich coupling. The model leaves out short-range forces, which can trap a carrier whatever its α.", "Here k is in the reciprocal vectors of the cell that is given."], "caution": "Some of these results are doubtful; see the notes after them.", "structure": {"cell": {"a": 6.226, "b": 5.848, "c": 11.52, "beta": 116.74}, "sites": [["Na", "4e", 0.2193, 0.11, 0.3301], ["Na", "4e", 0.2348, 0.6627, 0.5323], ["As", "4e", 0.3138, 0.161, 0.619], ["As", "4e", 0.3188, 0.6068, 0.2888]], "relaxed_in": "r²SCAN", "starting_structure": "a calculated one from the Materials Project"}, "values": {"electron_frohlich_coupling": 0.628, "electron_polaron_binding_meV": 13, "electron_polaron_mass_m_e": 0.37, "hole_frohlich_coupling": 1.4, "hole_polaron_binding_meV": 28, "hole_polaron_mass_m_e": 2.0, "mean_longitudinal_polar_phonon_meV": 20}, "ground_state": {"method": "r²SCAN", "program": "dft", "energy_above_hull_meV_per_atom": 0, "magnetic_order": "none"}, "notes_on_the_results": {"notes": ["ε∞ is 8.54 and ε₀ is 13.0, and 1/ε∞ − 1/ε₀, as a mean over directions, is 0.0414. The longitudinal polar modes that screen most lie between 15 and 24 meV.", "Electrons, at a point near k = (0.27, 0, −0.06): the conductivity mass is 0.33, and α uses ⟨√m⟩² = 0.34. Summed over the polar modes, α is 0.63, and with a mean phonon of 20 meV the length √(ħ/2mω) is 23.7 Å. The polaron is bound by 12.8 meV, and its mass is 0.37.", "Holes, at a point near k = (0.17, 0.12, 0.1): the conductivity mass is 1.4, and α uses ⟨√m⟩² = 1.7. Summed over the polar modes, α is 1.40, and with a mean phonon of 20 meV the length √(ħ/2mω) is 10.5 Å. The polaron is bound by 28.5 meV, and its mass is 2.0. With the band's anisotropy, the coupling is taken to add to the polaron's mass as α = 1.72 would in a round band. By direction and band, the masses run from about 0.70 to 4.3 or more, so one mass stands for them only roughly. At 0.42 Å⁻¹ from this edge the band is still within 0.04 eV of it, where even the heaviest fitted mass would put it 0.16 eV away. So the band is flatter along that way than the model takes it to be, or has another valley there, and these carriers' values are rough.", "With so narrow a calculated gap, ε∞ and a light band's mass can be far off, and the polarons' values with them.", "The remaining notes are on the crystal's structure and ground state.", "At its size, the gap in r²SCAN is typically 20 to 40% too narrow, by our tests, and can be under half the real one."]}, "run_times": {"this_property": ["r²SCAN DFPT Γ-point phonons, permittivity and Born charges with their ground state (16 atoms, 60 k-points, further k-points of its own for the field's response): 2.1 min on 16 vCPUs (AMD EPYC).", "r²SCAN single point with band energies, 2 runs (16 atoms, 60 k-points): 15 s (bands at 197 k-points) and 67 s (bands at 393 k-points) on 16 vCPUs.", "r²SCAN single point with band energies, 2 runs (16 atoms, 60 k-points, bands at 1 k-point): 12 to 13 s each on 4 vCPUs (Intel Xeon).", "Together these used 57 vCPU-minutes."]}}